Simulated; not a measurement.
{"material": "amorphous Sc₀.₈Ta₀.₂O₁.₇ on InAs", "family": "amorphous insulators on silicon, germanium and other cubic channels", "design": {"channel": "InAs", "host": "Sc", "guest": "Ta", "share": 0.2, "nitrogen": 0}, "what": "one periodic stack of amorphous Sc₀.₈Ta₀.₂O₁.₇ and InAs(001), with two interfaces", "formula": "In48Sc48Ta12As40O114", "method": "A stack is periodic, with two abrupt interfaces on InAs(001), and has no native oxide, interlayer, hydrogen or fixed charge. Both of the channel's faces end in In. The insulator has just enough extra anions to take the electrons of the faces' cut bonds. The insulator was melted and quenched between the faces by the learned potential PET-MAD, with every mass set to 25 u, under restraints that keep the channel whole, its back bonds free of anions, the anions apart and the film unpolarised. Then r²SCAN relaxed it for up to about eight steps at one k-point, with the channel's inner planes held, and lined up the two sides by the potentials at their atoms. The insulator's edges are medians over 5 cells of the glass alone, which PET-MAD quenched and r²SCAN relaxed. They are from PBE0 with 1/ε∞ of exact exchange, in one snapshot of PET-MAD's zero-point and 300 K vibrations. The channel's edges are HSE06's at r²SCAN's lattice, with the valence edge raised as spin–orbit coupling raises r²SCAN's. The code is our DFT code, but for the channel's lattice and spin–orbit shift and the glass's ε∞, which are VASP's.", "check_against_measurements": {"summary": "This method failed its check, against internal photoemission from one group on 12 channels and photoemission from seven groups on silicon. Between channels, a change in the insulator's conduction edge over the channel's valence edge was 0.68 eV off (root mean square), where 0.5 was allowed and predicting no change gives 0.70. A change of insulator was 0.69 eV off for electrons, against 0.64, and 0.87 for holes, against 0.92. Without silica, both were about twice as far off as predicting no change. Against internal photoemission, the conduction edges of insulators other than silica lay 0.5 eV too low on silicon, on average, and 0.5 eV too high on germanium. Barriers for holes were 0.7 eV too high on average, and Al₂O₃'s and HfO₂'s on silicon 0.9 to 2.3 eV too high. Nine of the alloy channels weren't compared, SiGe among them. The channel's gap, which the barrier for electrons subtracts, is unchecked, as are the density, the permittivity and the bonds.", "properties": {}}, "caveats": ["The potential feels no long-range field, and it sets where the ions near the interface end up, and so the interface's dipole. Melting eight pairs again in r²SCAN moved their mean barriers by up to 0.7 eV, and the standard errors leave that out.", "A stack has a gap if r²SCAN gives it over 0.3 eV at its one k-point. The others are averaged in, and the mean is unsound if they are the majority.", "By our own rule, a cell is partly crystallised if its cations' strongest Bragg peak is over half a perfect crystal's. Glassy ones have 0.15 to 0.4 of it, and some lie between.", "The hybrid's gaps of these glasses can miss those of real films by about 2 eV either way. Silica's is 9.9 eV against a measured 8.9 (Afanas'ev and Stesmans, 2000)."], "this_stack": {"electron_barrier_ev": 3.448, "hole_barrier_ev": 2.124, "r2scan_gap_at_one_k_point_ev": 1.196}, "mean_of_all_stacks": {"electron_barrier_ev": 3.266, "hole_barrier_ev": 2.305, "percent_with_a_gap": 100.0}, "partly_crystallised": false, "strongest_bragg_peak_of_the_cations": 0.301, "mean_atom_of_the_channel_faces": {"bonds_to_insulator_anions": 2.25, "bonds_to_insulator_cations": 0.188, "bonds_along_the_face": 0.0, "share_with_under_four_bonds": 0.0}, "largest_force_left_ev_angstrom": 0.109, "quench_ps": 14.7, "structure_from_learned_potential": {"lattice_angstrom": [[12.219, 0.0, 0.0], [0.0, 12.219, 0.0], [0.0, 0.0, 32.964]], "sites_fractional": [["In", 0.9907, 0.9926, 0.4692], ["In", 0.2862, 0.3245, 0.4713], ["In", 0.995, 0.5087, 0.4538], ["In", 0.2448, 0.7176, 0.4537], ["In", 0.4948, 0.0148, 0.4604], ["In", 0.7867, 0.2659, 0.4826], ["In", 0.5203, 0.5108, 0.4699], ["In", 0.7393, 0.7526, 0.4551], ["As", 0.1336, 0.3775, 0.4172], ["As", 0.3698, 0.1518, 0.4226], ["As", 0.1296, 0.8795, 0.4213], ["As", 0.3958, 0.6178, 0.4144], ["As", 0.6364, 0.3659, 0.4275], ["As", 0.8779, 0.1324, 0.4235], ["As", 0.6214, 0.8909, 0.4144], ["As", 0.8707, 0.6342, 0.411], ["In", 0.0035, 0.2486, 0.3726], ["In", 0.2538, 0.0089, 0.3734], ["In", 0.0074, 0.7593, 0.3701], ["In", 0.2544, 0.502, 0.3698], ["In", 0.5066, 0.2556, 0.3733], ["In", 0.7593, 0.0104, 0.3712], ["In", 0.504, 0.7553, 0.369], ["In", 0.7434, 0.4931, 0.3722], ["As", 0.125, 0.125, 0.3243], ["As", 0.375, 0.375, 0.3243], ["As", 0.125, 0.625, 0.3243], ["As", 0.375, 0.875, 0.3243], ["As", 0.625, 0.125, 0.3243], ["As", 0.875, 0.375, 0.3243], ["As", 0.625, 0.625, 0.3243], ["As", 0.875, 0.875, 0.3243], ["In", 0.0, 0.0, 0.278], ["In", 0.25, 0.25, 0.278], ["In", 0.0, 0.5, 0.278], ["In", 0.25, 0.75, 0.278], ["In", 0.5, 0.0, 0.278], ["In", 0.75, 0.25, 0.278], ["In", 0.5, 0.5, 0.278], ["In", 0.75, 0.75, 0.278], ["As", 0.125, 0.375, 0.2317], ["As", 0.375, 0.125, 0.2317], ["As", 0.125, 0.875, 0.2317], ["As", 0.375, 0.625, 0.2317], ["As", 0.625, 0.375, 0.2317], ["As", 0.875, 0.125, 0.2317], ["As", 0.625, 0.875, 0.2317], ["As", 0.875, 0.625, 0.2317], ["In", 0.0, 0.25, 0.1853], ["In", 0.25, 0.0, 0.1853], ["In", 0.0, 0.75, 0.1853], ["In", 0.25, 0.5, 0.1853], ["In", 0.5, 0.25, 0.1853], ["In", 0.75, 0.0, 0.1853], ["In", 0.5, 0.75, 0.1853], ["In", 0.75, 0.5, 0.1853], ["As", 0.125, 0.125, 0.139], ["As", 0.375, 0.375, 0.139], ["As", 0.125, 0.625, 0.139], ["As", 0.375, 0.875, 0.139], ["As", 0.625, 0.125, 0.139], ["As", 0.875, 0.375, 0.139], ["As", 0.625, 0.625, 0.139], ["As", 0.875, 0.875, 0.139], ["In", 0.9998, 0.0012, 0.0925], ["In", 0.2506, 0.2493, 0.0922], ["In", 0.9918, 0.5085, 0.0942], ["In", 0.2492, 0.7513, 0.0932], ["In", 0.4913, 0.0161, 0.0931], ["In", 0.7431, 0.2527, 0.0907], ["In", 0.5114, 0.4922, 0.0929], ["In", 0.7455, 0.7589, 0.0898], ["As", 0.1255, 0.3872, 0.0515], ["As", 0.3774, 0.1404, 0.0393], ["As", 0.131, 0.8821, 0.0456], ["As", 0.3877, 0.6274, 0.0515], ["As", 0.6183, 0.3731, 0.0381], ["As", 0.8747, 0.1263, 0.0457], ["As", 0.6212, 0.9046, 0.0463], ["As", 0.8754, 0.6296, 0.0417], ["In", 0.9915, 0.2725, 0.0081], ["In", 0.2778, 0.9813, 0.9985], ["In", 0.0355, 0.7298, 0.0016], ["In", 0.2521, 0.513, 0.0076], ["In", 0.4473, 0.3014, 0.9845], ["In", 0.7346, 0.034, 0.9942], ["In", 0.4796, 0.7797, 0.0082], ["In", 0.7709, 0.4843, 0.9958], ["O", 0.9562, 0.5037, 0.5988], ["Ta", 0.1574, 0.8869, 0.8484], ["O", 0.1907, 0.6597, 0.9866], ["O", 0.9422, 0.1847, 0.8884], ["O", 0.1553, 0.0504, 0.8651], ["O", 0.258, 0.2394, 0.5249], ["O", 0.7496, 0.1559, 0.9486], ["O", 0.9433, 0.9293, 0.8757], ["Ta", 0.6252, 0.3981, 0.5709], ["O", 0.9011, 0.3939, 0.4847], ["O", 0.0401, 0.9247, 0.8071], ["Sc", 0.633, 0.6573, 0.5457], ["Sc", 0.7628, 0.2061, 0.7554], ["O", 0.1981, 0.2409, 0.8883], ["O", 0.2379, 0.0847, 0.789], ["O", 0.0079, 0.0386, 0.945], ["O", 0.0527, 0.3768, 0.5475], ["Sc", 0.458, 0.5686, 0.741], ["O", 0.0703, 0.42, 0.8898], ["Sc", 0.6429, 0.4511, 0.6864], ["O", 0.9194, 0.6099, 0.8718], ["O", 0.7922, 0.8591, 0.6587], ["Sc", 0.3629, 0.5511, 0.5549], ["Sc", 0.3527, 0.8231, 0.7053], ["O", 0.0562, 0.6459, 0.6647], ["O", 0.6987, 0.4732, 0.9396], ["O", 0.5929, 0.4306, 0.6253], ["Sc", 0.768, 0.5538, 0.8914], ["O", 0.7317, 0.0728, 0.7202], ["O", 0.0928, 0.7498, 0.8619], ["Sc", 0.0803, 0.5673, 0.8654], ["O", 0.5879, 0.4649, 0.7603], ["Sc", 0.2906, 0.067, 0.7326], ["Ta", 0.8355, 0.1092, 0.5894], ["Sc", 0.2621, 0.6705, 0.7889], ["O", 0.7674, 0.0612, 0.8627], ["Ta", 0.9113, 0.3886, 0.6918], ["Sc", 0.9569, 0.3339, 0.9159], ["O", 0.7502, 0.3503, 0.5398], ["O", 0.8337, 0.0877, 0.6456], ["O", 0.2111, 0.4916, 0.6566], ["O", 0.0003, 0.935, 0.6902], ["Sc", 0.231, 0.4031, 0.9093], ["Sc", 0.1953, 0.6684, 0.633], ["O", 0.025, 0.3443, 0.6556], ["Ta", 0.8781, 0.9765, 0.823], ["O", 0.276, 0.7072, 0.5204], ["O", 0.7259, 0.7997, 0.5394], ["O", 0.4558, 0.4297, 0.6994], ["O", 0.7803, 0.9189, 0.9485], ["Sc", 0.5229, 0.6409, 0.8527], ["O", 0.1592, 0.1121, 0.6881], ["O", 0.2423, 0.8701, 0.8977], ["O", 0.1188, 0.8297, 0.6312], ["Sc", 0.8266, 0.5788, 0.6196], ["O", 0.6851, 0.9985, 0.5813], ["Sc", 0.1036, 0.4345, 0.6048], ["O", 0.8883, 0.9592, 0.5733], ["O", 0.6441, 0.7233, 0.6132], ["O", 0.4086, 0.891, 0.4908], ["O", 0.6447, 0.2535, 0.8671], ["O", 0.3671, 0.4594, 0.4984], ["O", 0.5617, 0.0599, 0.6711], ["O", 0.3906, 0.1668, 0.851], ["O", 0.3754, 0.8628, 0.9683], ["Sc", 0.6226, 0.9677, 0.8512], ["O", 0.4673, 0.7009, 0.5517], ["O", 0.4407, 0.3455, 0.7989], ["O", 0.4187, 0.1648, 0.7288], ["O", 0.8586, 0.8803, 0.4873], ["Ta", 0.1441, 0.9602, 0.6661], ["O", 0.9979, 0.4964, 0.7213], ["O", 0.49, 0.8256, 0.667], ["Sc", 0.3718, 0.4753, 0.648], ["O", 0.8014, 0.4279, 0.6541], ["O", 0.0618, 0.0632, 0.5217], ["O", 0.5418, 0.5046, 0.5425], ["O", 0.6995, 0.2041, 0.602], ["O", 0.1954, 0.5431, 0.8231], ["Sc", 0.8966, 0.763, 0.5371], ["O", 0.8039, 0.6459, 0.6754], ["Sc", 0.8039, 0.2321, 0.8482], ["Sc", 0.506, 0.2948, 0.7432], ["O", 0.3119, 0.3987, 0.9655], ["Ta", 0.2468, 0.172, 0.8358], ["Ta", 0.1161, 0.1239, 0.9214], ["O", 0.1836, 0.5727, 0.5776], ["O", 0.3603, 0.4114, 0.5919], ["O", 0.2634, 0.8341, 0.8132], ["O", 0.5895, 0.8933, 0.9074], ["Sc", 0.9566, 0.7769, 0.6579], ["Ta", 0.6873, 0.7859, 0.932], ["O", 0.053, 0.7995, 0.5388], ["Sc", 0.6846, 0.3038, 0.9243], ["O", 0.5748, 0.6112, 0.698], ["O", 0.4146, 0.7142, 0.8894], ["O", 0.128, 0.6046, 0.4734], ["Sc", 0.7066, 0.7993, 0.7858], ["O", 0.3716, 0.619, 0.6166], ["Ta", 0.3624, 0.8342, 0.5389], ["O", 0.6652, 0.5171, 0.8404], ["Sc", 0.4498, 0.8647, 0.7951], ["O", 0.1837, 0.2598, 0.6012], ["O", 0.8838, 0.2581, 0.7162], ["O", 0.5646, 0.7461, 0.8108], ["Sc", 0.4865, 0.2929, 0.8623], ["O", 0.4136, 0.9514, 0.7433], ["Sc", 0.8627, 0.048, 0.9154], ["O", 0.6057, 0.1846, 0.7718], ["Sc", 0.8961, 0.4544, 0.5427], ["Sc", 0.7544, 0.854, 0.6012], ["Sc", 0.9418, 0.7657, 0.8965], ["O", 0.6899, 0.8331, 0.7274], ["O", 0.9659, 0.1912, 0.5891], ["O", 0.4541, 0.9397, 0.8493], ["O", 0.5255, 0.2852, 0.5542], ["Sc", 0.4822, 0.7394, 0.6155], ["O", 0.7398, 0.5393, 0.5698], ["O", 0.5997, 0.9503, 0.7898], ["O", 0.3538, 0.4101, 0.8674], ["O", 0.4157, 0.5693, 0.8101], ["O", 0.648, 0.2882, 0.7026], ["O", 0.933, 0.7672, 0.7211], ["O", 0.0778, 0.2533, 0.9532], ["O", 0.6517, 0.6802, 0.8906], ["Sc", 0.8199, 0.9359, 0.711], ["O", 0.2883, 0.5166, 0.7529], ["O", 0.7991, 0.1288, 0.5276], ["O", 0.8219, 0.7046, 0.9322], ["O", 0.1054, 0.0395, 0.6166], ["O", 0.2428, 0.9161, 0.5537], ["O", 0.8931, 0.3761, 0.9733], ["Sc", 0.6883, 0.1591, 0.6651], ["Sc", 0.082, 0.1919, 0.6412], ["Sc", 0.4486, 0.992, 0.636], ["O", 0.7879, 0.4673, 0.7297], ["Sc", 0.5812, 0.1288, 0.5648], ["O", 0.1266, 0.6949, 0.7567], ["O", 0.2208, 0.3078, 0.8093], ["Sc", 0.4165, 0.8671, 0.9017], ["O", 0.614, 0.7279, 0.9749], ["O", 0.9408, 0.6096, 0.5211], ["Ta", 0.7188, 0.4832, 0.7873], ["O", 0.5939, 0.0496, 0.5094], ["O", 0.8828, 0.7364, 0.5996], ["O", 0.5166, 0.2957, 0.9276], ["O", 0.6372, 0.639, 0.4854], ["O", 0.8554, 0.9082, 0.772], ["O", 0.393, 0.7292, 0.7547], ["O", 0.3079, 0.9606, 0.6638], ["Sc", 0.6596, 0.7432, 0.6799], ["Sc", 0.3519, 0.2563, 0.5743], ["O", 0.8174, 0.3683, 0.8869], ["O", 0.781, 0.3428, 0.7985], ["O", 0.7618, 0.8686, 0.8388], ["O", 0.2705, 0.6891, 0.6861], ["O", 0.1942, 0.9046, 0.7223], ["Sc", 0.7392, 0.9729, 0.5209], ["Sc", 0.153, 0.5747, 0.7106], ["Sc", 0.0829, 0.9466, 0.565], ["Sc", 0.1091, 0.6466, 0.5307], ["Sc", 0.0992, 0.2235, 0.5471], ["Sc", 0.2097, 0.7201, 0.9284], ["O", 0.236, 0.075, 0.9493], ["O", 0.7797, 0.632, 0.7801], ["O", 0.0499, 0.7634, 0.9406], ["O", 0.4408, 0.8818, 0.5879], ["Sc", 0.0547, 0.8455, 0.7497], ["O", 0.202, 0.5726, 0.9077], ["Ta", 0.3164, 0.4386, 0.8096], ["O", 0.4368, 0.1187, 0.5942], ["Sc", 0.5582, 0.0504, 0.7386], ["Sc", 0.8769, 0.6175, 0.7289], ["O", 0.861, 0.1237, 0.8]]}, "structure_after_r2scan": {"lattice_angstrom": [[12.219, 0.0, 0.0], [0.0, 12.219, 0.0], [0.0, 0.0, 32.964]], "sites_fractional": [["In", 0.9849, 0.9742, 0.4701], ["In", 0.2742, 0.3087, 0.4716], ["In", 0.9814, 0.5009, 0.4543], ["In", 0.2393, 0.7074, 0.4527], ["In", 0.4868, 0.0018, 0.4599], ["In", 0.7837, 0.2428, 0.4822], ["In", 0.5094, 0.4936, 0.4691], ["In", 0.7286, 0.7393, 0.4582], ["As", 0.1252, 0.3712, 0.4175], ["As", 0.3651, 0.1435, 0.4223], ["As", 0.1273, 0.8715, 0.421], ["As", 0.3915, 0.6093, 0.4139], ["As", 0.6331, 0.3544, 0.4269], ["As", 0.8781, 0.1191, 0.4231], ["As", 0.6182, 0.881, 0.4151], ["As", 0.8619, 0.63, 0.4112], ["In", 0.9988, 0.2433, 0.3729], ["In", 0.2499, 0.0039, 0.3737], ["In", 0.0021, 0.7538, 0.3709], ["In", 0.2482, 0.4956, 0.3706], ["In", 0.5027, 0.2511, 0.3737], ["In", 0.7539, 0.0037, 0.3719], ["In", 0.4991, 0.7493, 0.3695], ["In", 0.7376, 0.4872, 0.373], ["As", 0.125, 0.125, 0.3243], ["As", 0.375, 0.375, 0.3243], ["As", 0.125, 0.625, 0.3243], ["As", 0.375, 0.875, 0.3243], ["As", 0.625, 0.125, 0.3243], ["As", 0.875, 0.375, 0.3243], ["As", 0.625, 0.625, 0.3243], ["As", 0.875, 0.875, 0.3243], ["In", 0.0, 0.0, 0.278], ["In", 0.25, 0.25, 0.278], ["In", 0.0, 0.5, 0.278], ["In", 0.25, 0.75, 0.278], ["In", 0.5, 0.0, 0.278], ["In", 0.75, 0.25, 0.278], ["In", 0.5, 0.5, 0.278], ["In", 0.75, 0.75, 0.278], ["As", 0.125, 0.375, 0.2317], ["As", 0.375, 0.125, 0.2317], ["As", 0.125, 0.875, 0.2317], ["As", 0.375, 0.625, 0.2317], ["As", 0.625, 0.375, 0.2317], ["As", 0.875, 0.125, 0.2317], ["As", 0.625, 0.875, 0.2317], ["As", 0.875, 0.625, 0.2317], ["In", 0.0, 0.25, 0.1853], ["In", 0.25, 0.0, 0.1853], ["In", 0.0, 0.75, 0.1853], ["In", 0.25, 0.5, 0.1853], ["In", 0.5, 0.25, 0.1853], ["In", 0.75, 0.0, 0.1853], ["In", 0.5, 0.75, 0.1853], ["In", 0.75, 0.5, 0.1853], ["As", 0.125, 0.125, 0.139], ["As", 0.375, 0.375, 0.139], ["As", 0.125, 0.625, 0.139], ["As", 0.375, 0.875, 0.139], ["As", 0.625, 0.125, 0.139], ["As", 0.875, 0.375, 0.139], ["As", 0.625, 0.625, 0.139], ["As", 0.875, 0.875, 0.139], ["In", 0.0006, 0.9996, 0.0918], ["In", 0.2506, 0.2482, 0.0916], ["In", 0.9917, 0.5076, 0.0928], ["In", 0.2489, 0.7498, 0.0929], ["In", 0.4922, 0.0148, 0.0923], ["In", 0.7439, 0.2499, 0.0898], ["In", 0.5108, 0.4917, 0.0922], ["In", 0.749, 0.7532, 0.0894], ["As", 0.1234, 0.3827, 0.05], ["As", 0.3729, 0.1338, 0.0383], ["As", 0.1281, 0.8746, 0.0443], ["As", 0.3815, 0.6213, 0.0505], ["As", 0.6112, 0.3646, 0.038], ["As", 0.8702, 0.1182, 0.0445], ["As", 0.6204, 0.8956, 0.0468], ["As", 0.8716, 0.6221, 0.0392], ["In", 0.989, 0.2647, 0.0075], ["In", 0.2761, 0.9708, 0.9974], ["In", 0.0349, 0.7212, 0.9996], ["In", 0.2495, 0.5063, 0.0045], ["In", 0.4372, 0.2905, 0.9828], ["In", 0.7293, 0.0179, 0.9931], ["In", 0.4767, 0.7732, 0.0084], ["In", 0.7637, 0.4705, 0.9942], ["O", 0.9486, 0.479, 0.5971], ["Ta", 0.1468, 0.864, 0.8468], ["O", 0.1883, 0.6508, 0.9823], ["O", 0.9297, 0.1605, 0.8875], ["O", 0.1396, 0.0264, 0.8641], ["O", 0.2501, 0.2192, 0.5242], ["O", 0.7389, 0.1364, 0.9467], ["O", 0.9295, 0.9043, 0.8743], ["Ta", 0.6178, 0.3746, 0.5692], ["O", 0.8908, 0.3773, 0.4822], ["O", 0.0269, 0.8955, 0.8058], ["Sc", 0.6244, 0.6324, 0.5447], ["Sc", 0.7522, 0.1793, 0.7542], ["O", 0.1828, 0.2168, 0.886], ["O", 0.2254, 0.0528, 0.7894], ["O", 0.9942, 0.0152, 0.9439], ["O", 0.0421, 0.3485, 0.5462], ["Sc", 0.446, 0.5423, 0.7399], ["O", 0.0549, 0.3926, 0.8867], ["Sc", 0.6325, 0.4248, 0.6854], ["O", 0.9055, 0.5858, 0.8691], ["O", 0.7811, 0.8314, 0.6567], ["Sc", 0.3527, 0.5273, 0.5544], ["Sc", 0.3433, 0.7958, 0.7037], ["O", 0.0455, 0.6201, 0.6626], ["O", 0.6881, 0.4507, 0.9389], ["O", 0.5869, 0.4076, 0.6234], ["Sc", 0.7536, 0.5314, 0.8901], ["O", 0.7204, 0.0457, 0.7193], ["O", 0.0861, 0.7243, 0.8614], ["Sc", 0.0646, 0.5386, 0.8628], ["O", 0.5765, 0.4391, 0.7588], ["Sc", 0.2781, 0.0391, 0.7327], ["Ta", 0.8294, 0.0816, 0.5892], ["Sc", 0.2504, 0.645, 0.7879], ["O", 0.7544, 0.0358, 0.861], ["Ta", 0.9005, 0.362, 0.6909], ["Sc", 0.9422, 0.3109, 0.9149], ["O", 0.7433, 0.3234, 0.5387], ["O", 0.8246, 0.0561, 0.6449], ["O", 0.2002, 0.4677, 0.654], ["O", 0.9911, 0.906, 0.6889], ["Sc", 0.2153, 0.3785, 0.9083], ["Sc", 0.1847, 0.6428, 0.6311], ["O", 0.0161, 0.3197, 0.6547], ["Ta", 0.8649, 0.9499, 0.8214], ["O", 0.2694, 0.6892, 0.5183], ["O", 0.7204, 0.7735, 0.535], ["O", 0.4451, 0.4037, 0.6981], ["O", 0.7667, 0.898, 0.9476], ["Sc", 0.5063, 0.6163, 0.8525], ["O", 0.1515, 0.0837, 0.6876], ["O", 0.232, 0.8499, 0.896], ["O", 0.1069, 0.8045, 0.6286], ["Sc", 0.8175, 0.5513, 0.6182], ["O", 0.6788, 0.9726, 0.5785], ["Sc", 0.0946, 0.4085, 0.6036], ["O", 0.881, 0.9314, 0.5727], ["O", 0.6352, 0.6975, 0.61], ["O", 0.4024, 0.8757, 0.4898], ["O", 0.6301, 0.2277, 0.8656], ["O", 0.3557, 0.4433, 0.4971], ["O", 0.5526, 0.0342, 0.6697], ["O", 0.3768, 0.1429, 0.8495], ["O", 0.3806, 0.8603, 0.9674], ["Sc", 0.6099, 0.9431, 0.8496], ["O", 0.4581, 0.6766, 0.5503], ["O", 0.4276, 0.3213, 0.7969], ["O", 0.4058, 0.1377, 0.7271], ["O", 0.8561, 0.8627, 0.4867], ["Ta", 0.1351, 0.9328, 0.665], ["O", 0.9863, 0.4716, 0.7199], ["O", 0.4819, 0.7992, 0.6653], ["Sc", 0.3613, 0.4514, 0.6468], ["O", 0.7938, 0.4014, 0.6524], ["O", 0.0573, 0.0382, 0.5225], ["O", 0.5345, 0.4803, 0.5404], ["O", 0.6937, 0.1749, 0.6011], ["O", 0.181, 0.5168, 0.8207], ["Sc", 0.8915, 0.7384, 0.5359], ["O", 0.7928, 0.6187, 0.6736], ["Sc", 0.7898, 0.2072, 0.8472], ["Sc", 0.4929, 0.2681, 0.7413], ["O", 0.3021, 0.3856, 0.9637], ["Ta", 0.2328, 0.1473, 0.8345], ["Ta", 0.1018, 0.1015, 0.9201], ["O", 0.177, 0.5468, 0.5749], ["O", 0.3519, 0.3873, 0.5908], ["O", 0.2519, 0.8093, 0.8116], ["O", 0.5789, 0.8685, 0.9055], ["Sc", 0.9463, 0.7499, 0.6564], ["Ta", 0.676, 0.7635, 0.931], ["O", 0.047, 0.7761, 0.5369], ["Sc", 0.6703, 0.2819, 0.9226], ["O", 0.5634, 0.5844, 0.6964], ["O", 0.3951, 0.6916, 0.8884], ["O", 0.1216, 0.5938, 0.4697], ["Sc", 0.6923, 0.7737, 0.7846], ["O", 0.3623, 0.5946, 0.6151], ["Ta", 0.358, 0.8136, 0.5375], ["O", 0.6498, 0.4912, 0.8392], ["Sc", 0.4366, 0.8391, 0.794], ["O", 0.1759, 0.2348, 0.6009], ["O", 0.871, 0.2293, 0.7136], ["O", 0.5505, 0.7202, 0.8102], ["Sc", 0.4726, 0.2698, 0.8602], ["O", 0.4023, 0.9245, 0.7415], ["Sc", 0.8506, 0.0239, 0.9137], ["O", 0.5939, 0.1586, 0.7698], ["Sc", 0.8888, 0.4285, 0.5413], ["Sc", 0.7458, 0.8275, 0.5993], ["Sc", 0.9303, 0.7405, 0.894], ["O", 0.6794, 0.8057, 0.7256], ["O", 0.9587, 0.1655, 0.5897], ["O", 0.4428, 0.9147, 0.8481], ["O", 0.5179, 0.2612, 0.5534], ["Sc", 0.4733, 0.7146, 0.6137], ["O", 0.7332, 0.5142, 0.5673], ["O", 0.5874, 0.9229, 0.788], ["O", 0.3379, 0.3853, 0.8656], ["O", 0.4011, 0.5444, 0.809], ["O", 0.6346, 0.2619, 0.7007], ["O", 0.9201, 0.7404, 0.7197], ["O", 0.0669, 0.2334, 0.9517], ["O", 0.635, 0.6548, 0.8906], ["Sc", 0.8092, 0.9081, 0.7093], ["O", 0.2771, 0.4904, 0.7508], ["O", 0.8007, 0.103, 0.5261], ["O", 0.8095, 0.6809, 0.9298], ["O", 0.0972, 0.0152, 0.6162], ["O", 0.2381, 0.891, 0.5544], ["O", 0.888, 0.3648, 0.9725], ["Sc", 0.6803, 0.1323, 0.6644], ["Sc", 0.0738, 0.1672, 0.6414], ["Sc", 0.4393, 0.9663, 0.635], ["O", 0.7765, 0.4396, 0.7285], ["Sc", 0.5727, 0.1046, 0.5644], ["O", 0.1168, 0.6686, 0.7543], ["O", 0.2089, 0.2807, 0.806], ["Sc", 0.4055, 0.8459, 0.9012], ["O", 0.6054, 0.7088, 0.975], ["O", 0.9383, 0.5846, 0.5185], ["Ta", 0.7057, 0.4571, 0.7865], ["O", 0.5893, 0.0338, 0.5078], ["O", 0.8731, 0.7097, 0.5975], ["O", 0.503, 0.2777, 0.9258], ["O", 0.6255, 0.62, 0.4837], ["O", 0.8416, 0.8825, 0.7706], ["O", 0.3814, 0.7023, 0.7533], ["O", 0.2975, 0.9287, 0.661], ["Sc", 0.6483, 0.7167, 0.6781], ["Sc", 0.3425, 0.2314, 0.5742], ["O", 0.8025, 0.3434, 0.8857], ["O", 0.7679, 0.3164, 0.7973], ["O", 0.7486, 0.8424, 0.8375], ["O", 0.2598, 0.6629, 0.6839], ["O", 0.1848, 0.8776, 0.7208], ["Sc", 0.7336, 0.9525, 0.5192], ["Sc", 0.142, 0.5482, 0.709], ["Sc", 0.0779, 0.9187, 0.5658], ["Sc", 0.1059, 0.6254, 0.5281], ["Sc", 0.0916, 0.1961, 0.5473], ["Sc", 0.1957, 0.6962, 0.9221], ["O", 0.223, 0.0559, 0.948], ["O", 0.7653, 0.6056, 0.7785], ["O", 0.0372, 0.7422, 0.9381], ["O", 0.4399, 0.8592, 0.5859], ["Sc", 0.044, 0.8175, 0.7479], ["O", 0.184, 0.544, 0.906], ["Ta", 0.3022, 0.4127, 0.8079], ["O", 0.4281, 0.0941, 0.5936], ["Sc", 0.5472, 0.0238, 0.7371], ["Sc", 0.8637, 0.5906, 0.7277], ["O", 0.8495, 0.0972, 0.7989]]}, "definitions": "The barrier for holes is the channel's valence edge less the insulator's, and that for electrons is the insulator's conduction edge less the channel's. By our own rule, the glass's valence edge passes over one filled level for every 20 anions, which in oxides usually puts it 0.2 to 0.7 eV under the highest, and with nitrogen can put it further. Its conduction edge passes over up to as many empty levels that are spread over fewer than ten atoms.", "run_times": ["r²SCAN and HSE06 on the channel's crystal in our DFT code (8 atoms): 52 s on 16 vCPUs (AMD EPYC).", "melt, quench and vibrations of the glass with PET-MAD, 5 runs (108 atoms): 968 to 1,028 s each on 4 vCPUs (Intel Xeon).", "r²SCAN relaxation of the glass in our DFT code, 5 runs (108 atoms): 245 to 744 s each on 16 vCPUs (AMD EPYC).", "levels of the glass in our DFT code, once with HSE06 and twice with dielectric-dependent PBE0, 5 runs (108 atoms): 273 to 630 s each on 16 vCPUs (AMD EPYC, Intel Xeon).", "melt and quench of the insulator on the channel with PET-MAD, 10 runs (262 atoms): 671 to 1,793 s each on 16 vCPUs (AMD EPYC, Intel Xeon).", "r²SCAN relaxation of the stack in our DFT code, 10 runs (262 atoms): 370 to 686 s each on 16 vCPUs (AMD EPYC, Intel Xeon).", "melt, quench and vibrations of the glass with PET-MAD, with no result as it passed its time limit: 14,404 s on 4 vCPUs (Intel Xeon)."]}